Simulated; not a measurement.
{"formula": "C13H14FNO2S2Si", "space_group": "P-1", "property": "spin–orbit splittings at the band edges", "method": {"name": "r²SCAN with spin–orbit coupling", "program": "dft", "known_error": "In our tests on 11 semiconductors with no atom heavier than tellurium, r²SCAN's split-off energies were typically 5% under the measured ones (in Carrier and Wei, arXiv:cond-mat/0403409), while its gaps are usually too narrow, and its spin splittings have had only one test against measurement (Sakano et al., arXiv:1205.3005)."}, "notes": ["The bands, and so the gap, were made self-consistent with spin–orbit coupling, with no atom moved.", "The crystal has an inversion, which with time reversal keeps every level twofold, so no band's spins are split.", "Coordinates of k are in the reciprocal axes of the conventional cell.", "The remaining notes are on the crystal's structure and ground state.", "In a crystal of molecules, the gap in r²SCAN+rVV10 was typically 35 to 45% narrower than by G₀W₀ in our tests."], "values": {"r²SCAN_gap_without_the_coupling_eV": 3.14, "r²SCAN_gap_with_the_coupling_eV": 3.14, "valence_top_at": "zone-boundary point k = (0, 0, 0.5)", "conduction_bottom_at": "zone-boundary point k = (0, 0, 0.5)", "valence_spin_splitting_meV": 0, "valence_spin_splitting_coefficient_α_eV_Å": 0, "conduction_spin_splitting_meV": 0, "conduction_spin_splitting_coefficient_α_eV_Å": 0}, "structure": {"cell": {"a": 6.926, "b": 8.569, "c": 13.303, "alpha": 74.7, "beta": 75.69, "gamma": 87.06}, "sites": [["N", "2i", 0.1007, 0.3421, 0.1549], ["H", "2i", 0.0831, 0.8082, 0.1148], ["H", "2i", 0.0759, 0.1471, 0.6806], ["H", "2i", 0.1113, 0.9473, 0.7525], ["H", "2i", 0.1775, 0.2212, 0.9791], ["H", "2i", 0.1871, 0.3232, 0.4853], ["H", "2i", 0.1669, -0.0012, 0.6108], ["H", "2i", 0.3357, 0.6725, 0.4271], ["H", "2i", 0.3877, 0.8703, 0.1925], ["H", "2i", 0.3864, 0.2355, 0.8201], ["H", "2i", 0.4296, 0.7302, 0.0489], ["H", "2i", 0.3849, 0.0217, 0.8742], ["H", "2i", 0.4137, 0.3852, 0.5797], ["H", "2i", 0.4644, 0.7283, 0.5116], ["H", "2i", 0.4695, 0.3701, 0.1141], ["Si", "2i", 0.4317, 0.0997, 0.6756], ["C", "2i", 0.0032, 0.3989, 0.2337], ["C", "2i", 0.0284, 0.6838, 0.9026], ["C", "2i", 0.0245, 0.2547, 0.0069], ["C", "2i", 0.1215, 0.7614, 0.0442], ["C", "2i", 0.1432, 0.2751, 0.4254], ["C", "2i", 0.1729, 0.0423, 0.6801], ["C", "2i", 0.2295, 0.6431, 0.8641], ["C", "2i", 0.2818, 0.1621, 0.3864], ["C", "2i", 0.3193, 0.7179, 0.0062], ["C", "2i", 0.3768, 0.6599, 0.9156], ["C", "2i", 0.3994, 0.0631, 0.3581], ["C", "2i", 0.4552, 0.1223, 0.8077], ["C", "2i", 0.4803, 0.7114, 0.4314], ["O", "2i", 0.0186, 0.4384, 0.6268], ["O", "2i", 0.3198, 0.5182, 0.2633], ["S", "2i", 0.1213, 0.4604, 0.3205], ["S", "2i", 0.2508, 0.5734, 0.7513], ["F", "2i", 0.0471, 0.7896, 0.5317]], "relaxed_in": "r²SCAN+rVV10", "starting_structure": "a measured one from the Crystallography Open Database"}, "ground_state": {"method": "r²SCAN+rVV10", "program": "dft", "energy_above_hull_meV_per_atom": 390, "magnetic_order": "none"}, "notes_on_the_results": {"notes": ["Without the coupling, neither edge is a threefold level that lies clear of the other bands, so no split-off energy is given."]}, "run_times": {"this_property": ["r²SCAN single point, 2 runs (68 atoms): 10 s (18 k-points) and 47 s (72 k-points) on 16 vCPUs (Intel Xeon).", "r²SCAN single point with band energies, 2 runs (68 atoms, 18 k-points): 25 s (bands at 24 k-points) and 27 s (bands at 89 k-points) on 16 vCPUs.", "r²SCAN+SOC single point with band energies (68 atoms, 18 k-points, with a search for the band edges over many further k-points): 58 s on 16 vCPUs (Intel Xeon).", "Together these used 45 vCPU-minutes."]}}